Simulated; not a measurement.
{"formula": "Mn3Ir", "space_group": "Pm-3m", "property": "surface energy and work function", "of": {"face": "(1 0 0)", "terminations": ["MnIr, with 2 Mn at 1.93 Å beneath it as cut", "2 Mn, with MnIr at 1.93 Å beneath it as cut"]}, "method": {"name": "r²SCAN on a slab", "program": "dft", "known_error": "In our r²SCAN tests on four faces of Fe and Ni, work functions were 0.25 to 1.0 eV too low, and Fe's mean surface energy matched measurement; other magnets' are untested."}, "notes": ["The slab was started in the crystal's magnetic order, and no other was tried at the face.", "The surface stress is rough: in our test on one face of a metal, it went from 0.8 to 1.9 N/m with the mesh and the thickness.", "The moments are sizes, for each element's outermost atoms, however deep those lie. Each is within a sphere whose radius is about 0.4 of its atom's shortest bond, so a change in that bond at the face changes the value by that alone.", "The cut breaks 27.8 Mn–Ir (2.68 to 2.73 Å) and 27.8 Mn–Mn (2.68 to 2.73 Å) bonds per nm², for the two new faces together.", "The slab's two sides differ, so its energy and stress are their means, and any pair of numbers is in the order of the terminations.", "The slab is bare and stoichiometric. A learned potential (PET-OMat) chose its cut and starting positions, from which r²SCAN relaxed it, with its middle held. A reconstruction may have been missed, and no other thickness was tried.", "The values leave out spin–orbit coupling.", "The remaining notes are on the crystal's structure and ground state.", "r²SCAN can give a metal moments that are too large, or that the real one lacks, and can choose the wrong order.", "r²SCAN's large moments on Mn made several metals' volumes over 5% too large in our tests."], "caution": "The crystal's structure or ground state is in some doubt; see the notes after the results.", "structure": {"cell": {"a": 3.817}, "sites": [["Mn", "3c", 0, 0.5, 0.5], ["Ir", "1a", 0, 0, 0]], "relaxed_in": "r²SCAN", "starting_structure": "a calculated one from the Alexandria database", "slab": {"atoms": 12, "thickness_A": 11.6, "surface_cell": {"a": 3.73, "b": 3.86, "gamma": 90.0}}}, "values": {"mean_surface_energy_J_per_m2": 2.23, "work_function_eV": [4.52, 4.29], "mean_tensile_surface_stress_averaged_over_directions_N_per_m": 0.9, "outer_atoms_move_out_from_slab_middle_A": [{"Mn": 0.22, "Ir": -0.12}, {"Mn": {"least": -0.1, "greatest": 0.03}}], "moment_within_spheres_of_topmost_atoms_μB": [{"Mn": 4.19}, {"Mn": 4.0}], "their_moment_within_spheres_in_the_crystal_μB": [{"Mn": 3.64}, {"Mn": 3.69}]}, "ground_state": {"method": "r²SCAN", "program": "dft", "energy_above_hull_meV_per_atom": 0, "magnetic_order": "ferrimagnetic"}, "notes_on_the_results": {"notes": ["The remaining notes are on the crystal's structure and ground state.", "A non-collinear magnetic order, of which none was calculated, is likely to be lower.", "In its magnetic order, a distortion strains the crystal by up to 2.3%, which is averaged out in the structure that is given."]}, "run_times": {"this_property": ["The learned potential PET-OMat, first guess at the structure, which DFT may not use (4 atoms): 11 s on 4 vCPUs (AMD EPYC).", "The learned potential PET-OMat, screening and relaxations of candidate slabs, 3 runs (at most 96 atoms): from 28 s (1 face) to 67 s (8 faces) on 16 vCPUs (AMD EPYC), summing to 2.1 min.", "r²SCAN relaxation in a fixed cell, 4 runs (spin-polarised, cell with vacuum): from 1.9 min (20 atoms, 49 k-points, 5 steps) to 7.0 min (32 atoms, 35 k-points, 5 steps) on 16 vCPUs (AMD EPYC), summing to 13 min.", "r²SCAN single point, 5 runs (spin-polarised): from 72 s (20 atoms, 121 k-points, cell with vacuum) to 4.5 min (32 atoms, 80 k-points, cell with vacuum) on 16 vCPUs (AMD EPYC), summing to 11 min.", "r²SCAN single point, 3 runs (4 atoms, spin-polarised): from 75 s (3,570 k-points) to 2.1 min (3,630 k-points) on 4 vCPUs (AMD EPYC), summing to 5.4 min.", "Together these used 7.3 vCPU-hours.", "These runs were for 4 cuts of its faces together."]}}